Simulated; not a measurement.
{"formula": "NaTlUF6", "space_group": "P-31c", "property": "magnetic ordering temperature, exchange couplings and magnons", "method": {"name": "r²SCAN+U (U = 1 eV on uranium) fit to collinear orders' energies, with a classical Monte Carlo", "program": "The DFT code and UppASD 6.0.2", "known_error": "Our tests had too few crystals with such spins to give its error."}, "notes": ["These values belong to the calculated collinear order, which may well not be the real one, and another order would have others.", "The couplings are from the energies of collinear orders, with the relaxed crystal held. 10 runs were made, in cells of up to 36 atoms. The k-meshes have 15 to 32 points.", "The Curie–Weiss temperature is much rougher than an ordering temperature, and can have the wrong sign where couplings compete.", "With the same couplings, quantum spins S would have mean-field and Curie–Weiss temperatures (S + 1)/S times as large as these classical ones.", "With a U the couplings and magnons may still be too strong. Classical spins order too low, which can hide that in the temperature.", "The remaining notes are on the crystal's structure and ground state.", "The ground state's moments on uranium are the spins alone, without the orbital moments that spin–orbit coupling brings. The real moments on uranium, and their order, may be quite different, or they may vanish.", "In our tests on UO₂, CeO₂ and CeF₃, the gap in r²SCAN+U was about 1 to 3 eV too narrow (against the measured gaps in Chen and Kaltsoyannis, J. Phys. Chem. C 126, 11426, 2022; Lukens et al., Chemical Science, 2023; and Itoh et al., Journal of Luminescence, 2009).", "With spin–orbit coupling a gap in r²SCAN+U is usually too narrow, so it needn't be nearer the real one than the gap without.", "r²SCAN+U can choose the wrong magnetic order, or give one to a crystal that really has none."], "caution": "Some of these results are doubtful; see the notes after them.", "structure": {"cell": {"a": 6.056, "c": 11.445}, "sites": [["Na", "2c", "1/3", "2/3", 0.25], ["Tl", "2b", 0, 0, 0], ["U", "2d", "2/3", "1/3", 0.25], ["F", "12i", 0.0154, 0.3814, 0.6456]], "relaxed_in": "r²SCAN+U (U = 1 eV on uranium)", "starting_structure": "a calculated one from the Alexandria database"}, "values": {"curie_temperature_K": null}, "ground_state": {"method": "r²SCAN+U", "program": "dft", "energy_above_hull_meV_per_atom": 99, "magnetic_order": "ferromagnetic", "kind_of_order_is_decided_in_this_method": false}, "notes_on_the_results": {"notes": ["Because of the f moments of U, none of the figures below is given as a value.", "They are fitted to E = −Σ J e·e over pairs of unit vectors, so a positive J favours parallel spins. There are 3 couplings, out to 9.0 Å, which take in those of longer bonds. The fit misses the energies by 0.00 meV per spin, where those energies span 0.07 meV per spin. The spins are U 2.0 μB, by the orders' net moments. Spin–orbit coupling is left out, and the functional describes the f moments of U badly, so what follows may be far from the truth.", "The chief couplings in meV, each with the first atom's number of such neighbours: U–U +0.01 (6 at 6.06 Å), 0.00 (6 at 6.71 Å), 0.00 (6 at 9.04 Å).", "All of one atom's couplings add up to: U +0.10 meV.", "In the model this order is stable against every small turn, so no spiral, canting or other order lies lower.", "In a classical Monte Carlo (UppASD) it orders at 0.28 K, against 0.37 K in mean field. The Curie–Weiss temperature is +0.37 K for these classical spins.", "Magnons, by UppASD's linear spin-wave theory without anisotropy: their band is 0.14 meV wide, and the stiffness D of ħω = Dq² is 0.61 meV Å², the geometric mean of three principal values that run from 0.27 to 0.90. That is an exchange stiffness A of 0.00 pJ/m.", "The remaining notes are on the crystal's structure and ground state.", "The magnetic order is undecided, since the lowest states are too close to rank with confidence."]}, "run_times": {"this_property": ["r²SCAN+U single point, 3 runs (spin-polarised): from 39 s (18 atoms, 32 k-points) to 2.0 min (36 atoms, 16 k-points) on 4 vCPUs (Intel Xeon), summing to 3.6 min.", "r²SCAN+U single point, 7 runs (36 atoms, spin-polarised): from 16 s to 84 s (both of those: 16 k-points) on 16 vCPUs, summing to 5.5 min.", "UppASD, classical Heisenberg Monte Carlo temperature scan with the model's ground state and spin waves (2 spins and 18 couplings per cell, supercells of some thousands of spins): 14 s on 16 vCPUs (Intel Xeon).", "Together these used 1.8 vCPU-hours."]}}